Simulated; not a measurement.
{"formula": "TaMoSi", "space_group": "P-62m", "property": "plasma frequency and Fermi velocity", "method": {"name": "r²SCAN", "program": "The DFT code and BoltzTraP2 26.3.1", "known_error": "In our tests on 28 metals, its plasma frequencies missed the measured ones by 13% in the median and were mostly too high, most of all in the magnets Fe and FeSn, at 1.7 and 2.6 times the measured."}, "notes": ["BoltzTraP2 interpolated the bands from 360 irreducible k-points. The sums over the Fermi surface are at 300 K, without spin–orbit coupling. The plasma frequency is Drude's, unscreened. All electrons are taken to have one mean free path λ, which isn't calculated. Correlations that make electrons heavier are left out."], "structure": {"cell": {"a": 6.912, "c": 3.314}, "sites": [["Ta", "3f", 0.402, 0, 0], ["Mo", "3g", 0.7407, 0, 0.5], ["Si", "1a", 0, 0, 0], ["Si", "2d", "1/3", "2/3", 0.5]], "relaxed_in": "r²SCAN", "starting_structure": "a calculated one from the Open Quantum Materials Database"}, "values": {"plasma_frequency_eV": 2.34, "rms_fermi_velocity_1e5_m_per_s": 3.23, "resistivity_times_mean_free_path_1e-16_ohm_m2": 30.5, "lowest_plasma_frequency_eV": 1.84, "highest_plasma_frequency_eV": 3.11, "resistivity_times_mean_free_path_along_best_axis_1e-16_ohm_m2": 18.8, "resistivity_times_mean_free_path_along_worst_axis_1e-16_ohm_m2": 44.4}, "ground_state": {"method": "r²SCAN", "program": "dft", "energy_above_hull_meV_per_atom": 0, "magnetic_order": "none"}, "notes_on_the_results": {"notes": ["The plasma frequency is 1.84 eV in the ab plane and 3.11 along c, with a root mean square of 2.34. On their own k-mesh, these sums have 0.31 states per eV and atom at the Fermi level.", "The resistivity times λ is 44.4 × 10⁻¹⁶ Ω m² in the ab plane and 18.8 along c, with a harmonic mean of 30.5."]}, "run_times": {"this_property": ["r²SCAN single point with band energies, 2 runs (9 atoms, 432 k-points): 26 s (bands at 64 k-points) and 32 s (bands at 154 k-points) on 4 vCPUs (AMD EPYC).", "r²SCAN single point with band energies, 3 runs (9 atoms, 432 k-points): from 12 s (bands at 360 k-points) to 16 s (bands at 320 k-points) on 16 vCPUs (AMD EPYC), summing to 42 s.", "BoltzTraP2, band interpolation and Boltzmann transport, 3 runs (9 atoms, 5 bands): from 3 s (64 irreducible k-points) to 5 s (360 irreducible k-points) on 4 vCPUs (Intel Xeon), summing to 11 s.", "Together these used 16 vCPU-minutes."]}}